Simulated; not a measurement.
{"formula": "ScMg2", "space_group": "P6/mmm", "property": "plasma frequency and Fermi velocity", "method": {"name": "r²SCAN", "program": "The DFT code and BoltzTraP2 26.3.1", "known_error": "In our tests on 28 metals, its plasma frequencies missed the measured ones by 13% in the median and were mostly too high, most of all in the magnets Fe and FeSn, at 1.7 and 2.6 times the measured."}, "notes": ["BoltzTraP2 interpolated the bands from 231 irreducible k-points. The sums over the Fermi surface are at 300 K, without spin–orbit coupling. The plasma frequency is Drude's, unscreened. All electrons are taken to have one mean free path λ, which isn't calculated. Correlations that make electrons heavier are left out.", "These are the figures of the magnetic order that is given, and can change much with that order."], "caution": "The crystal's structure or ground state is in some doubt; see the notes after the results.", "structure": {"cell": {"a": 5.051, "c": 3.177}, "sites": [["Sc", "1a", 0, 0, 0], ["Mg", "2d", "1/3", "2/3", 0.5]], "relaxed_in": "r²SCAN", "starting_structure": "a calculated one from the Alexandria database"}, "values": {"plasma_frequency_eV": 4.56, "rms_fermi_velocity_1e5_m_per_s": 4.67, "resistivity_times_mean_free_path_1e-16_ohm_m2": 12.4, "lowest_plasma_frequency_eV": 4.34, "highest_plasma_frequency_eV": 4.97, "resistivity_times_mean_free_path_along_best_axis_1e-16_ohm_m2": 10.2, "resistivity_times_mean_free_path_along_worst_axis_1e-16_ohm_m2": 13.8, "spin_polarisation_of_current_percent": -8}, "ground_state": {"method": "r²SCAN", "program": "dft", "energy_above_hull_meV_per_atom": 26, "magnetic_order": "ferromagnetic", "kind_of_order_is_decided_in_this_method": false}, "notes_on_the_results": {"notes": ["The plasma frequency is 4.34 eV in the ab plane and 4.97 along c, with a root mean square of 4.56.", "The resistivity times λ is 13.8 × 10⁻¹⁶ Ω m² in the ab plane and 10.2 along c, with a harmonic mean of 12.4.", "The mean plasma frequency is 3.09 eV for the majority spin and 3.35 eV for the minority spin, which add in squares. In these sums the two spins have 0.41 and 0.44 states per eV and atom, with root-mean-square velocities of 4.56 and 4.76 × 10⁵ m/s. With one relaxation time, the current's spin polarisation is 8%, in favour of the minority spin.", "The remaining notes are on the crystal's structure and ground state.", "Another structure of this formula, one built by analogy in space group I4/mmm, lies 19 meV per atom below the crystal.", "The magnetic order is undecided, since the lowest states are too close to rank with confidence. DFT often gives a metal weak moments that the real one lacks, so this one's may not be real."]}, "run_times": {"this_property": ["r²SCAN single point with band energies, 2 runs (3 atoms, 3,549 k-points, spin-polarised): 39 s (bands at 96 k-points) and 41 s (bands at 231 k-points) on 4 vCPUs (Intel Xeon).", "r²SCAN single point with band energies (3 atoms, 3,549 k-points, bands at 320 k-points, spin-polarised): 13 s on 16 vCPUs (Intel Xeon).", "BoltzTraP2, band interpolation and Boltzmann transport, 2 runs (3 atoms, 10 bands): 23 s (96 irreducible k-points) and 24 s (231 irreducible k-points) on 4 vCPUs (AMD EPYC).", "Together these used 12 vCPU-minutes."]}}